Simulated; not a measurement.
{"series": "A molecule breaks one of a surface atom's bonds (the proton's relay: none; the surface: amorphous SiO₂ with 1.4 free OH per nm²; the site: 1; the bond: to OH; the atom's end groups: (OH); the atom's bonds to the solid: 3)", "what_changes": "the etchant", "about": "These values are gathered from the members' own records, and the series may have further members that aren't given here. A pair of members is compared in the methods that have both. The methods disagree on it if two put it in opposite orders, each by more than any stated margin, and it's otherwise too close to tell if one is within that margin. Signs are counted likewise. A percentage is null where the mean size is within the margin. Agreement between methods doesn't show that they're right.", "quantities": [{"quantity": "the barrier from the lowest earlier minimum on the surface to the saddle, in eV", "methods_and_checks": ["Plane-wave PAW DFT on slabs in VASP 6.6.1, with no zero-point terms. A learned potential proposed the structures, r²SCAN+rVV10 converged them, and any other method is a single point on those. Where 17 saddles from the same search were set against experiments, mostly for small molecules on silicon and metals, r²SCAN+rVV10's energy from the gas was off by 0.38 eV on average (70% of their mean size), and too low in 16. Against seven measured activation energies of eliminations from silanes, halodisilanes and germanes in the gas, r²SCAN+rVV10 with zero-point terms was off by 0.18 eV on average (8%), and missed our mark on the changes between like reactions (0.28 eV off, or about 100% of their mean size). On those molecules ωB97M-V (7%) and CCSD(T) (5%) met our marks. The highest step of one atom's removal didn't predict the measured activation energies of eight whole etches of Si and SiO₂, and missed our mark. Three of those, all by halogens or their atoms, had a stage for which no path to a stable product was found, and the other five were off by 0.8 eV on average (about 80%). These checks, and any counts of repeated searches, are from calculations in our DFT code, another code. The quickest 26 of 28 steps that were searched afresh in both codes had the same sort of outcome, though in one a search found only a part of the path. Their r²SCAN+rVV10 barriers and other energies differed by a mean 0.018 eV (under 2%), and by at most 0.05 eV but for two reaction energies (0.13 and 0.28 eV), whose searches probably found different products. The other 2 weren't compared. RPBE has no dispersion term, so can put a state that dispersion binds, as it does a large adsorbed molecule, far too high. The methods' agreement is therefore also counted without it."]}, {"quantity": "the largest rise on the whole way from the reactants to the products, any desorption included, in eV", "methods_and_checks": ["Plane-wave PAW DFT on slabs in VASP 6.6.1, with no zero-point terms. A learned potential proposed the structures, r²SCAN+rVV10 converged them, and any other method is a single point on those. Where 17 saddles from the same search were set against experiments, mostly for small molecules on silicon and metals, r²SCAN+rVV10's energy from the gas was off by 0.38 eV on average (70% of their mean size), and too low in 16. Against seven measured activation energies of eliminations from silanes, halodisilanes and germanes in the gas, r²SCAN+rVV10 with zero-point terms was off by 0.18 eV on average (8%), and missed our mark on the changes between like reactions (0.28 eV off, or about 100% of their mean size). On those molecules ωB97M-V (7%) and CCSD(T) (5%) met our marks. The highest step of one atom's removal didn't predict the measured activation energies of eight whole etches of Si and SiO₂, and missed our mark. Three of those, all by halogens or their atoms, had a stage for which no path to a stable product was found, and the other five were off by 0.8 eV on average (about 80%). These checks, and any counts of repeated searches, are from calculations in our DFT code, another code. The quickest 26 of 28 steps that were searched afresh in both codes had the same sort of outcome, though in one a search found only a part of the path. Their r²SCAN+rVV10 barriers and other energies differed by a mean 0.018 eV (under 2%), and by at most 0.05 eV but for two reaction energies (0.13 and 0.28 eV), whose searches probably found different products. The other 2 weren't compared. RPBE has no dispersion term, so can put a state that dispersion binds, as it does a large adsorbed molecule, far too high. The methods' agreement is therefore also counted without it."]}, {"quantity": "the saddle's energy from the gas, in eV", "methods_and_checks": ["Plane-wave PAW DFT on slabs in VASP 6.6.1, with no zero-point terms. A learned potential proposed the structures, r²SCAN+rVV10 converged them, and any other method is a single point on those. Where 17 saddles from the same search were set against experiments, mostly for small molecules on silicon and metals, r²SCAN+rVV10's energy from the gas was off by 0.38 eV on average (70% of their mean size), and too low in 16. Against seven measured activation energies of eliminations from silanes, halodisilanes and germanes in the gas, r²SCAN+rVV10 with zero-point terms was off by 0.18 eV on average (8%), and missed our mark on the changes between like reactions (0.28 eV off, or about 100% of their mean size). On those molecules ωB97M-V (7%) and CCSD(T) (5%) met our marks. The highest step of one atom's removal didn't predict the measured activation energies of eight whole etches of Si and SiO₂, and missed our mark. Three of those, all by halogens or their atoms, had a stage for which no path to a stable product was found, and the other five were off by 0.8 eV on average (about 80%). These checks, and any counts of repeated searches, are from calculations in our DFT code, another code. The quickest 26 of 28 steps that were searched afresh in both codes had the same sort of outcome, though in one a search found only a part of the path. Their r²SCAN+rVV10 barriers and other energies differed by a mean 0.018 eV (under 2%), and by at most 0.05 eV but for two reaction energies (0.13 and 0.28 eV), whose searches probably found different products. The other 2 weren't compared. RPBE has no dispersion term, so can put a state that dispersion binds, as it does a large adsorbed molecule, far too high. The methods' agreement is therefore also counted without it."], "agreement": {"margin": 0.03, "all methods but RPBE": {"on_each_pair's_order": {"agree": 1, "disagree": 0}}, "all methods": {"on_each_pair's_order": {"agree": 1, "disagree": 0}}, "HSE06-D3(BJ) against r²SCAN+rVV10": {"on_each_pair's_order": {"agree": 1, "disagree": 0}, "mean_difference": 0.085, "mean_absolute_difference_as_percent_of_the_mean_size": 14.5}, "rev-vdW-DF2 against r²SCAN+rVV10": {"on_each_pair's_order": {"agree": 1, "disagree": 0}, "mean_difference": 0.02, "mean_absolute_difference_as_percent_of_the_mean_size": 3.4}, "RPBE against r²SCAN+rVV10": {"on_each_pair's_order": {"agree": 1, "disagree": 0}, "mean_difference": 0.385, "mean_absolute_difference_as_percent_of_the_mean_size": 65.8}}}, {"quantity": "the adsorption energy, in eV"}, {"quantity": "the reaction energy, in eV", "methods_and_checks": ["Plane-wave PAW DFT on slabs in VASP 6.6.1, with no zero-point terms. A learned potential proposed the structures, r²SCAN+rVV10 converged them, and any other method is a single point on those. Where 17 saddles from the same search were set against experiments, mostly for small molecules on silicon and metals, r²SCAN+rVV10's energy from the gas was off by 0.38 eV on average (70% of their mean size), and too low in 16. Against seven measured activation energies of eliminations from silanes, halodisilanes and germanes in the gas, r²SCAN+rVV10 with zero-point terms was off by 0.18 eV on average (8%), and missed our mark on the changes between like reactions (0.28 eV off, or about 100% of their mean size). On those molecules ωB97M-V (7%) and CCSD(T) (5%) met our marks. The highest step of one atom's removal didn't predict the measured activation energies of eight whole etches of Si and SiO₂, and missed our mark. Three of those, all by halogens or their atoms, had a stage for which no path to a stable product was found, and the other five were off by 0.8 eV on average (about 80%). These checks, and any counts of repeated searches, are from calculations in our DFT code, another code. The quickest 26 of 28 steps that were searched afresh in both codes had the same sort of outcome, though in one a search found only a part of the path. Their r²SCAN+rVV10 barriers and other energies differed by a mean 0.018 eV (under 2%), and by at most 0.05 eV but for two reaction energies (0.13 and 0.28 eV), whose searches probably found different products. The other 2 weren't compared. RPBE has no dispersion term, so can put a state that dispersion binds, as it does a large adsorbed molecule, far too high. The methods' agreement is therefore also counted without it."], "agreement": {"margin": 0.03, "all methods but RPBE": {"on_each_pair's_order": {"agree": 1, "disagree": 0}}, "all methods": {"on_each_pair's_order": {"agree": 1, "disagree": 0}}, "HSE06-D3(BJ) against r²SCAN+rVV10": {"on_each_pair's_order": {"agree": 1, "disagree": 0}, "mean_difference": -0.02, "mean_absolute_difference_as_percent_of_the_mean_size": 21.8}, "rev-vdW-DF2 against r²SCAN+rVV10": {"on_each_pair's_order": {"agree": 1, "disagree": 0}, "mean_difference": 0.0, "mean_absolute_difference_as_percent_of_the_mean_size": 14.5}, "RPBE against r²SCAN+rVV10": {"on_each_pair's_order": {"agree": 1, "disagree": 0}, "mean_difference": -0.04, "mean_absolute_difference_as_percent_of_the_mean_size": 14.5}}}]}